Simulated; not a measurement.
{"material": "amorphous SiO₂/largely crystalline HfO₂ with an oxide layer of 50% Sc and 50% Te", "family": "dipole layers between amorphous silica and largely crystalline hafnia", "design": {"dopant": "Sc", "codopant": "Te", "share": 50}, "added_cations_1e14_per_cm2": {"Sc": 3.63, "Te": 3.63}, "method": "Learned potentials made this structure. NEP89 quenched the two films, and PET-MAD relaxed them, and then, with every mass set to 25 u, melted the middle of the stack at 5000 K, held it at 3200 K for 4.5 ps, cooled it to 1400 K in 9 ps and then to 100 K, and relaxed it. r²SCAN at 500 eV (PAW, Γ point, dipole correction) then relaxed it for up to 12 steps, towards 0.12 eV/Å. Atoms tagged 0 stayed where the potentials put them, and those tagged 2 moved as one body. The undoped stacks' and crystalline oxides' values were calculated beforehand in the DFT code, with the same PAW files. A threshold shift is the vacuum step of a blank, which is the same stack with a layer of HfO₂, less this stack's.", "check_against_measurements": "This method missed its check: for six elements, differences between mean shifts were 0.32 V off, where 0.25 was allowed and predicting no change gives 0.44. That supports a large change's direction, and not its size. The other quantities are unchecked. Measured with Sc alone, in other stacks: −0.05 V for a whole film of its oxide, with fixed charge taken out (Adachi et al., ECS Transactions 11(4), 157, 2007). No measured shift was compared for Te.", "limits": "There is no silicon channel, gate metal or fixed charge, and the layer was put at the interface by hand. The potentials have no explicit long-range electrostatics. PET-MAD's energies favour large dipoles more than r²SCAN's do, so it probably exaggerates differences between layers. The slab's free faces can set its gap. The melt's height is fixed by an assumed volume for each oxide, which the added thickness mostly repeats.", "note": "This is one small glass. Its step scatters from glass to glass by 0.6 to 1.2 V, depending on the layer, so only the mean of many is a prediction. A state's shares are as the DFT code divides it among the atoms, and another division would give other shares.", "zero_of_the_shifts": "The blank only adds HfO₂ to HfO₂, which should shift nothing, yet its vacuum step lies 0.26 ± 0.05 V from that of the stack with no layer, for an unknown cause. So the zero of these shifts is unsure by about that much, and those from the blank were mostly more negative than the measured ones.", "threshold_shift_of_all_cells_V": {"mean": -0.511, "standard_error": 0.065, "cells": 126, "mean_from_the_stack_with_no_layer": -0.248}, "r2SCAN": {"vacuum_step_hafnia_less_silica_eV": -1.157, "slab_gap_eV": 3.415, "highest_filled_state_shares": {"O": 0.91, "Si": 0.01, "Hf": 0.02, "Sc": 0.03, "Te": 0.02}, "lowest_empty_state_shares": {"O": 0.41, "Si": 0.0, "Hf": 0.05, "Sc": 0.03, "Te": 0.51}, "threshold_shift_V": -0.701, "largest_force_left_eV_per_angstrom": 0.094, "dopants": {"Sc": {"effective_coordination_number": 5.23, "oxygen_bond_angstrom": 2.09, "share_of_its_oxygens_on_Si": 0.19, "share_of_its_oxygens_on_Hf": 0.62}, "Te": {"effective_coordination_number": 3.28, "oxygen_bond_angstrom": 1.912, "share_of_its_oxygens_on_Si": 0.0, "share_of_its_oxygens_on_Hf": 0.69}}, "Si_O_Si_bridges": 46, "oxygens_on_one_Si": 4, "O_O_bonds": 0}, "structure_from_the_learned_potentials": {"cell_angstrom": [10.5, 10.5, 30.0], "elements": "O O Si O Si O O O O O Si Si O O O O O O O Si O O Si O O O O O Si O O O O Si O Si O Si O O Si O O O Si O O O Si O Si Si Si Si Si O O O O O O O O O Si Si Si Si O Si O Si Hf O O O Hf Hf O O O O O O Hf Hf O O O O O O O O O O O O O O O Hf Hf O O Hf Hf O O Hf Hf O O O Hf O O Hf Hf Hf O Hf O O O O O Hf O O Hf Hf O Hf O O O O Hf Hf O O Hf Hf Sc O O O O Sc O O Sc Te O Sc Te Te O O Te O O O O O", "tags": "0001001101111000001110110011010100000101011001001011111111001111100000001122122121212221211112212222221121111222212211221121211222112111121211121111111111111111111111", "positions_angstrom": [[3.497, 2.172, 6.502], [4.709, 10.22, 8.829], [0.591, 2.062, 8.864], [7.622, 2.736, 9.742], [2.102, 1.363, 6.512], [1.678, 7.81, 5.404], [0.664, 2.05, 10.462], [5.133, 5.047, 13.007], [9.574, 1.588, 8.52], [8.585, 0.509, 10.751], [6.736, 4.084, 10.02], [10.219, 5.553, 12.229], [5.427, 3.61, 10.833], [1.025, 2.388, 5.847], [9.637, 4.157, 6.595], [4.038, 8.484, 6.056], [7.383, 0.137, 8.471], [5.687, 0.768, 6.662], [5.352, 7.693, 10.641], [4.398, 4.569, 11.677], [10.015, 6.16, 10.685], [10.448, 8.305, 9.137], [4.598, 1.018, 9.791], [7.046, 5.48, 10.94], [1.365, 6.654, 7.785], [8.922, 6.267, 8.216], [7.991, 7.804, 10.037], [2.442, 7.847, 10.043], [2.509, 8.99, 6.162], [8.523, 9.827, 13.026], [2.26, 10.498, 5.637], [3.176, 3.582, 12.006], [4.19, 7.248, 8.433], [8.236, 1.189, 9.339], [9.948, 6.637, 5.869], [6.011, 10.142, 7.803], [7.526, 5.428, 6.175], [3.931, 7.148, 10.005], [5.747, 3.474, 6.577], [7.834, 9.221, 17.289], [4.978, 2.168, 7.116], [7.136, 7.539, 12.508], [0.686, 6.479, 13.104], [4.911, 2.234, 8.76], [9.001, 5.64, 6.724], [7.238, 8.516, 14.925], [5.216, 6.1, 6.537], [1.629, 1.094, 8.061], [0.468, 2.472, 12.014], [0.963, 3.523, 8.224], [7.205, 8.923, 13.427], [9.385, 7.102, 9.532], [5.761, 0.786, 12.492], [3.168, 1.986, 12.129], [6.848, 7.124, 10.939], [3.788, 5.692, 10.677], [6.379, 10.469, 19.164], [1.721, 1.718, 12.784], [6.573, 4.87, 8.63], [2.074, 9.091, 7.715], [7.15, 1.55, 12.842], [5.761, 0.779, 10.876], [9.734, 1.732, 12.757], [2.789, 5.174, 18.982], [8.509, 0.799, 12.335], [6.244, 4.941, 7.023], [4.938, 7.596, 7.065], [1.471, 7.997, 8.71], [6.199, 8.6, 7.337], [1.042, 6.544, 6.186], [1.518, 5.007, 5.902], [0.704, 3.779, 6.622], [9.812, 8.968, 20.495], [4.434, 10.466, 20.759], [6.34, 6.546, 22.781], [9.84, 4.023, 22.591], [6.33, 7.997, 16.657], [8.09, 5.431, 23.073], [8.086, 9.31, 24.526], [8.134, 2.605, 20.706], [6.34, 4.022, 22.589], [8.138, 5.125, 20.927], [2.84, 6.546, 22.782], [5.732, 6.608, 14.983], [4.589, 5.432, 23.073], [1.088, 0.183, 23.058], [8.093, 6.871, 24.593], [9.923, 5.146, 18.9], [9.839, 1.303, 22.773], [10.097, 8.396, 15.133], [6.339, 5.135, 19.049], [1.028, 2.61, 20.777], [9.85, 2.308, 18.859], [4.587, 9.311, 24.53], [4.59, 6.87, 24.596], [1.078, 5.14, 20.902], [6.337, 9.274, 22.577], [4.588, 4.057, 24.542], [9.84, 6.548, 22.771], [4.587, 1.615, 24.587], [9.84, 9.277, 22.575], [6.34, 8.021, 24.163], [4.61, 6.333, 19.28], [10.164, 5.24, 15.714], [2.84, 9.272, 22.576], [2.698, 8.823, 17.128], [9.866, 3.819, 20.441], [2.674, 2.327, 18.928], [2.427, 10.121, 18.712], [1.088, 5.431, 23.072], [9.84, 8.019, 24.158], [1.09, 4.057, 24.544], [1.089, 1.615, 24.589], [9.755, 7.654, 18.905], [2.84, 8.02, 24.164], [2.839, 1.298, 22.771], [4.613, 9.047, 16.749], [6.427, 3.799, 20.472], [9.84, 2.764, 24.171], [6.339, 2.764, 24.169], [4.662, 2.591, 20.526], [1.054, 1.195, 19.294], [8.088, 4.057, 24.545], [1.171, 7.362, 17.163], [2.838, 4.021, 22.588], [4.583, 7.863, 20.768], [4.706, 6.329, 17.202], [4.588, 0.182, 23.057], [1.085, 6.87, 24.593], [6.339, 1.298, 22.775], [8.171, 1.153, 19.317], [2.76, 3.764, 20.432], [8.089, 1.615, 24.591], [2.822, 9.011, 20.449], [1.095, 10.413, 20.916], [0.955, 10.234, 16.535], [1.109, 7.852, 20.574], [1.088, 9.31, 24.529], [1.069, 6.439, 19.064], [8.089, 0.185, 23.058], [2.828, 5.83, 15.155], [8.203, 10.428, 20.927], [6.326, 8.926, 20.478], [2.839, 2.764, 24.167], [7.017, 5.574, 13.576], [3.02, 7.696, 18.844], [2.284, 8.617, 14.945], [4.4, 1.459, 13.048], [7.973, 6.424, 17.083], [8.044, 6.43, 19.267], [8.046, 7.899, 20.735], [6.486, 2.372, 18.801], [9.669, 8.804, 17.238], [8.609, 4.672, 16.564], [9.853, 10.276, 18.89], [0.984, 6.606, 15.041], [0.808, 9.76, 14.681], [4.81, 1.23, 19.137], [0.387, 4.052, 12.083], [5.877, 9.779, 13.035], [4.527, 5.277, 15.61], [6.245, 7.664, 18.844], [4.565, 5.066, 20.936], [8.801, 5.333, 12.924], [7.382, 4.408, 15.169], [3.268, 1.255, 10.666]]}, "structure_after_r2SCAN": {"cell_angstrom": [10.5, 10.5, 30.0], "elements": "O O Si O Si O O O O O Si Si O O O O O O O Si O O Si O O O O O Si O O O O Si O Si O Si O O Si O O O Si O O O Si O Si Si Si Si Si O O O O O O O O O Si Si Si Si O Si O Si Hf O O O Hf Hf O O O O O O Hf Hf O O O O O O O O O O O O O O O Hf Hf O O Hf Hf O O Hf Hf O O O Hf O O Hf Hf Hf O Hf O O O O O Hf O O Hf Hf O Hf O O O O Hf Hf O O Hf Hf Sc O O O O Sc O O Sc Te O Sc Te Te O O Te O O O O O", "tags": "0001001101111000001110110011010100000101011001001011111111001111100000001122122121212221211112212222221121111222212211221121211222112111121211121111111111111111111111", "positions_angstrom": [[3.497, 2.172, 6.502], [4.709, 10.22, 8.829], [0.591, 2.062, 8.864], [7.625, 2.727, 9.749], [2.102, 1.363, 6.512], [1.678, 7.81, 5.404], [0.664, 2.017, 10.461], [5.192, 5.025, 12.991], [9.574, 1.588, 8.52], [8.564, 0.486, 10.751], [6.74, 4.075, 10.017], [10.332, 5.565, 12.221], [5.42, 3.607, 10.811], [1.025, 2.388, 5.847], [9.637, 4.157, 6.595], [4.038, 8.484, 6.056], [7.383, 0.137, 8.471], [5.687, 0.768, 6.662], [5.378, 7.658, 10.621], [4.412, 4.566, 11.682], [10.116, 6.157, 10.671], [10.448, 8.305, 9.137], [4.602, 1.016, 9.798], [7.095, 5.442, 10.963], [1.365, 6.654, 7.785], [8.922, 6.267, 8.216], [8.031, 7.763, 10.101], [2.452, 7.848, 10.039], [2.509, 8.99, 6.162], [8.471, 9.758, 13.056], [2.26, 10.498, 5.637], [3.19, 3.588, 12.04], [4.19, 7.248, 8.433], [8.236, 1.189, 9.339], [9.948, 6.637, 5.869], [6.011, 10.142, 7.803], [7.526, 5.428, 6.175], [3.937, 7.14, 10.005], [5.747, 3.474, 6.577], [8.039, 8.785, 17.401], [4.978, 2.168, 7.116], [7.062, 7.5, 12.554], [0.938, 6.34, 13.087], [4.911, 2.234, 8.76], [9.001, 5.64, 6.724], [7.192, 8.424, 14.998], [5.216, 6.1, 6.537], [1.629, 1.094, 8.061], [0.447, 2.416, 12.016], [0.963, 3.523, 8.224], [7.155, 8.864, 13.502], [9.413, 7.084, 9.543], [5.746, 0.744, 12.519], [3.168, 1.992, 12.14], [6.862, 7.092, 10.975], [3.795, 5.688, 10.684], [6.542, 9.959, 19.303], [1.721, 1.716, 12.787], [6.573, 4.87, 8.63], [2.074, 9.091, 7.715], [7.143, 1.5, 12.854], [5.742, 0.73, 10.9], [9.734, 1.641, 12.761], [2.954, 4.677, 19.095], [8.492, 0.724, 12.346], [6.244, 4.941, 7.023], [4.938, 7.596, 7.065], [1.471, 7.997, 8.71], [6.199, 8.6, 7.337], [1.042, 6.544, 6.186], [1.518, 5.007, 5.902], [0.704, 3.779, 6.622], [9.971, 8.437, 20.623], [4.597, 9.936, 20.868], [6.501, 6.006, 22.901], [10.001, 3.482, 22.711], [6.51, 7.64, 16.765], [8.25, 4.89, 23.193], [8.246, 8.769, 24.647], [8.289, 2.074, 20.84], [6.5, 3.481, 22.709], [8.297, 4.596, 21.028], [3.0, 6.005, 22.902], [5.887, 6.321, 15.094], [4.75, 4.891, 23.193], [1.249, -0.357, 23.179], [8.253, 6.33, 24.713], [10.083, 4.632, 18.994], [9.999, 0.762, 22.893], [10.233, 8.066, 15.215], [6.505, 4.626, 19.152], [1.184, 2.088, 20.922], [10.008, 1.801, 18.991], [4.748, 8.77, 24.651], [4.75, 6.33, 24.716], [1.233, 4.62, 21.0], [6.497, 8.733, 22.697], [4.748, 3.516, 24.662], [10.0, 6.008, 22.891], [4.748, 1.074, 24.708], [10.0, 8.736, 22.695], [6.501, 7.48, 24.284], [4.775, 5.822, 19.38], [10.31, 4.921, 15.638], [3.0, 8.731, 22.697], [2.854, 8.367, 17.27], [10.021, 3.301, 20.553], [2.81, 1.84, 19.044], [2.586, 9.622, 18.853], [1.249, 4.89, 23.192], [10.0, 7.478, 24.278], [1.251, 3.517, 24.664], [1.249, 1.074, 24.71], [9.908, 7.142, 19.021], [3.0, 7.479, 24.284], [2.999, 0.757, 22.892], [4.769, 8.625, 16.945], [6.585, 3.285, 20.585], [10.0, 2.224, 24.291], [6.5, 2.223, 24.289], [4.823, 2.052, 20.652], [1.21, 0.692, 19.436], [8.248, 3.516, 24.665], [1.293, 6.94, 17.256], [2.998, 3.481, 22.708], [4.747, 7.328, 20.876], [4.876, 5.836, 17.291], [4.748, -0.359, 23.177], [1.245, 6.329, 24.713], [6.499, 0.758, 22.895], [8.334, 0.635, 19.451], [2.918, 3.251, 20.542], [8.249, 1.074, 24.712], [2.978, 8.482, 20.575], [1.262, 9.878, 21.045], [1.076, 9.835, 16.707], [1.272, 7.32, 20.683], [1.248, 8.769, 24.65], [1.219, 5.924, 19.167], [8.25, -0.356, 23.178], [3.013, 5.558, 15.25], [8.362, 9.888, 21.048], [6.488, 8.397, 20.597], [3.0, 2.223, 24.287], [7.108, 5.49, 13.56], [3.182, 7.191, 18.94], [2.42, 8.291, 15.079], [4.394, 1.448, 13.062], [8.138, 5.998, 17.121], [8.21, 5.909, 19.36], [8.2, 7.356, 20.847], [6.645, 1.856, 18.935], [9.878, 8.342, 17.379], [8.761, 4.316, 16.449], [10.024, 9.762, 19.034], [1.161, 6.302, 15.052], [0.95, 9.434, 14.851], [4.983, 0.706, 19.257], [0.292, 3.989, 12.073], [5.84, 9.751, 13.111], [4.696, 4.944, 15.639], [6.418, 7.173, 18.936], [4.732, 4.538, 21.036], [8.927, 5.562, 12.972], [7.556, 4.163, 15.033], [3.274, 1.274, 10.67]]}, "run_times": ["melt and quench of 2 cells with the learned potential PET-MAD, 64 runs (166 atoms): 2,055 to 4,814 s each on 4 vCPUs (AMD EPYC, Intel Xeon).", "r²SCAN relaxation, 128 runs (166 atoms): 116 to 928 s each on 16 vCPUs (AMD EPYC, Intel Xeon).", "HSE06 single point, 4 runs (166 atoms): 445 to 542 s each on 16 vCPUs (AMD EPYC)."]}